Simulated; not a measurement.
{"formula": "Ag3HfTe4", "space_group": "P-43m", "property": "plasma frequency and Fermi velocity", "method": {"name": "r²SCAN+rVV10", "program": "The DFT code and BoltzTraP2 26.3.1", "known_error": "In our tests on 28 metals, its plasma frequencies missed the measured ones by 13% in the median and were mostly too high, most of all in the magnets Fe and FeSn, at 1.7 and 2.6 times the measured."}, "notes": ["BoltzTraP2 interpolated the bands from 44 irreducible k-points. The sums over the Fermi surface are at 300 K, without spin–orbit coupling. The plasma frequency is Drude's, unscreened. All electrons are taken to have one mean free path λ, which isn't calculated. Correlations that make electrons heavier are left out."], "structure": {"cell": {"a": 6.323}, "sites": [["Ag", "3c", 0, 0.5, 0.5], ["Hf", "1b", 0.5, 0.5, 0.5], ["Te", "4e", 0.2449, 0.2449, 0.2449]], "relaxed_in": "r²SCAN+rVV10", "starting_structure": "a calculated one from the Alexandria database"}, "values": {"plasma_frequency_eV": 2.18, "rms_fermi_velocity_1e5_m_per_s": 2.4, "resistivity_times_mean_free_path_1e-16_ohm_m2": 26.4}, "ground_state": {"method": "r²SCAN+rVV10", "program": "dft", "energy_above_hull_meV_per_atom": 93, "magnetic_order": "none"}, "notes_on_the_results": {"notes": ["On their own k-mesh, these sums have 0.99 states per eV and atom at the Fermi level."]}, "run_times": {"this_property": ["r²SCAN+rVV10 single point with band energies, 2 runs (8 atoms, 256 k-points): 19 s (bands at 28 k-points) and 22 s (bands at 44 k-points) on 4 vCPUs (AMD EPYC).", "r²SCAN+rVV10 single point with band energies (8 atoms, 256 k-points, bands at 320 k-points): 33 s on 16 vCPUs (AMD EPYC).", "BoltzTraP2, band interpolation and Boltzmann transport, 2 runs (8 atoms, 3 bands): 2 s (28 irreducible k-points) and 2 s (44 irreducible k-points) on 4 vCPUs (Intel Xeon).", "Together these used 12 vCPU-minutes."]}}